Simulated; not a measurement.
{"material": "amorphous Mg₀.₉La₀.₁O₁.₀₅ on Ge", "family": "amorphous insulators on silicon, germanium and other cubic channels", "design": {"channel": "Ge", "host": "Mg", "guest": "La", "share": 0.1, "nitrogen": 0}, "what": "one cell of amorphous Mg₀.₉La₀.₁O₁.₀₅", "formula": "La6Mg55O64", "method": "Quenched from the melt with the learned potential PET-MAD, which also gave the vibrations, and relaxed with its cell in r²SCAN (our DFT code). The gap with vibrations is from one snapshot, so its difference from the gap at rest is noisy. A gap is at Γ. It passes over one filled level for every 20 anions, and up to as many empty ones that are spread over fewer than ten atoms. The optical permittivity is from r²SCAN in VASP.", "check_against_measurements": {"summary": "This method failed its check, against internal photoemission from one group on 12 channels and photoemission from seven groups on silicon. Between channels, a change in the insulator's conduction edge over the channel's valence edge was 0.68 eV off (root mean square), where 0.5 was allowed and predicting no change gives 0.70. A change of insulator was 0.69 eV off for electrons, against 0.64, and 0.87 for holes, against 0.92. Without silica, both were about twice as far off as predicting no change. Against internal photoemission, the conduction edges of insulators other than silica lay 0.5 eV too low on silicon, on average, and 0.5 eV too high on germanium. Barriers for holes were 0.7 eV too high on average, and Al₂O₃'s and HfO₂'s on silicon 0.9 to 2.3 eV too high. Nine of the alloy channels weren't compared, SiGe among them. The channel's gap, which the barrier for electrons subtracts, is unchecked, as are the density, the permittivity and the bonds.", "properties": {}}, "caveats": ["By our own rule, a cell is partly crystallised if its cations' strongest Bragg peak is over half a perfect crystal's. Glassy ones have 0.15 to 0.4 of it, and some lie between.", "The hybrid's gaps of these glasses can miss those of real films by about 2 eV either way. Silica's is 9.9 eV against a measured 8.9 (Afanas'ev and Stesmans, 2000)."], "quench_ps": 14.7, "partly_crystallised": false, "density_g_cm3": 3.552, "optical_permittivity_zz": 3.099, "gap_ev": {"r2scan": 3.476, "hse06": 4.417, "dielectric_dependent_pbe0": 5.815, "dielectric_dependent_pbe0_with_vibrations": 5.554}, "cations": {"La": {"anions_around": 6.333, "median_bond_angstrom": 2.467}, "Mg": {"anions_around": 4.618, "median_bond_angstrom": 2.023}}, "largest_force_left_ev_angstrom": 0.055, "structure_from_learned_potential": {"lattice_angstrom": [[11.422, 0.0, 0.0], [0.0, 11.422, 0.0], [0.0, 0.0, 11.422]], "sites_fractional": [["O", 0.3597, 0.3278, 0.4328], ["O", 0.4132, 0.8021, 0.9762], ["O", 0.1913, 0.8614, 0.8428], ["Mg", 0.6329, 0.0555, 0.2733], ["Mg", 0.2161, 0.6047, 0.4171], ["Mg", 0.7369, 0.7678, 0.3549], ["Mg", 0.6168, 0.5956, 0.2121], ["Mg", 0.2997, 0.7154, 0.866], ["O", 0.6294, 0.3205, 0.7342], ["O", 0.0725, 0.4667, 0.5907], ["Mg", 0.1163, 0.516, 0.2158], ["Mg", 0.236, 0.1542, 0.624], ["Mg", 0.3976, 0.9683, 0.3951], ["O", 0.3647, 0.5741, 0.3289], ["O", 0.1131, 0.0027, 0.6125], ["O", 0.7141, 0.8707, 0.9434], ["O", 0.8295, 0.471, 0.9174], ["Mg", 0.0867, 0.0473, 0.4326], ["Mg", 0.9773, 0.1998, 0.5875], ["La", 0.7291, 0.5094, 0.4954], ["O", 0.1478, 0.4354, 0.3592], ["Mg", 0.9695, 0.9374, 0.0491], ["Mg", 0.3224, 0.4008, 0.2772], ["Mg", 0.3254, 0.1721, 0.366], ["O", 0.6064, 0.6702, 0.8386], ["Mg", 0.6157, 0.3278, 0.2612], ["Mg", 0.5361, 0.2726, 0.8818], ["Mg", 0.239, 0.8717, 0.0132], ["O", 0.6093, 0.2258, 0.0368], ["Mg", 0.1764, 0.85, 0.2931], ["O", 0.6056, 0.6552, 0.3828], ["O", 0.5849, 0.9891, 0.1161], ["O", 0.8472, 0.0002, 0.1477], ["Mg", 0.8743, 0.1791, 0.1805], ["O", 0.7504, 0.0894, 0.8291], ["Mg", 0.4432, 0.4863, 0.4634], ["O", 0.6599, 0.1144, 0.5898], ["O", 0.4581, 0.3316, 0.1962], ["Mg", 0.2429, 0.2938, 0.8307], ["Mg", 0.5547, 0.8324, 0.8852], ["O", 0.7792, 0.579, 0.684], ["O", 0.8975, 0.5617, 0.3752], ["O", 0.5132, 0.0997, 0.8498], ["Mg", 0.0606, 0.7155, 0.1118], ["Mg", 0.9658, 0.4028, 0.0046], ["Mg", 0.4433, 0.4216, 0.0547], ["Mg", 0.896, 0.1637, 0.8952], ["O", 0.7154, 0.8823, 0.6708], ["Mg", 0.2182, 0.379, 0.5283], ["O", 0.9733, 0.0147, 0.9004], ["O", 0.4674, 0.093, 0.2988], ["O", 0.229, 0.2311, 0.2192], ["O", 0.1156, 0.8989, 0.1321], ["O", 0.3354, 0.6981, 0.7004], ["Mg", 0.989, 0.432, 0.4442], ["O", 0.2256, 0.1229, 0.7962], ["O", 0.2944, 0.5324, 0.5517], ["Mg", 0.1803, 0.0611, 0.1866], ["Mg", 0.4611, 0.1701, 0.1315], ["O", 0.848, 0.7663, 0.4909], ["Mg", 0.1008, 0.0041, 0.7915], ["Mg", 0.8233, 0.2316, 0.411], ["Mg", 0.3293, 0.6468, 0.1548], ["O", 0.8613, 0.342, 0.5386], ["O", 0.3671, 0.0844, 0.5367], ["Mg", 0.2285, 0.3077, 0.0671], ["O", 0.1259, 0.2194, 0.4946], ["La", 0.9439, 0.4519, 0.7372], ["O", 0.949, 0.8281, 0.7285], ["O", 0.4847, 0.5895, 0.1087], ["O", 0.3206, 0.0279, 0.0633], ["O", 0.1241, 0.6791, 0.2752], ["O", 0.0236, 0.8862, 0.3853], ["O", 0.8753, 0.2635, 0.0334], ["Mg", 0.829, 0.9321, 0.8193], ["O", 0.3469, 0.539, 0.877], ["O", 0.931, 0.3293, 0.3017], ["O", 0.3579, 0.8119, 0.2393], ["Mg", 0.3549, 0.094, 0.9063], ["Mg", 0.0887, 0.2629, 0.3161], ["Mg", 0.6412, 0.4916, 0.7744], ["O", 0.7302, 0.7275, 0.1774], ["La", 0.5052, 0.2502, 0.5714], ["O", 0.2358, 0.0096, 0.3461], ["O", 0.4836, 0.8901, 0.7375], ["O", 0.4294, 0.8278, 0.4865], ["O", 0.8967, 0.085, 0.4825], ["Mg", 0.8216, 0.7453, 0.6547], ["Mg", 0.7228, 0.8893, 0.117], ["La", 0.7829, 0.6588, 0.9825], ["O", 0.1216, 0.3656, 0.9371], ["Mg", 0.447, 0.7222, 0.3553], ["La", 0.5477, 0.7321, 0.6321], ["Mg", 0.7159, 0.3637, 0.0208], ["Mg", 0.6445, 0.0725, 0.9691], ["O", 0.1229, 0.7222, 0.5249], ["O", 0.5293, 0.5207, 0.6254], ["O", 0.0965, 0.5989, 0.8074], ["Mg", 0.0483, 0.7582, 0.8492], ["Mg", 0.4939, 0.6015, 0.9423], ["Mg", 0.8976, 0.9851, 0.3162], ["O", 0.2554, 0.4702, 0.1219], ["Mg", 0.1669, 0.6104, 0.6463], ["O", 0.9503, 0.7702, 0.9924], ["O", 0.5727, 0.4422, 0.9333], ["Mg", 0.6042, 0.0168, 0.7255], ["Mg", 0.4383, 0.9059, 0.1193], ["O", 0.7098, 0.4547, 0.1766], ["La", 0.3002, 0.8882, 0.6415], ["Mg", 0.9899, 0.7089, 0.4007], ["O", 0.7242, 0.9373, 0.3579], ["O", 0.2058, 0.6908, 0.0232], ["Mg", 0.1894, 0.5299, 0.9503], ["Mg", 0.7547, 0.9819, 0.5252], ["O", 0.5946, 0.3821, 0.4262], ["O", 0.0213, 0.1104, 0.2664], ["Mg", 0.3725, 0.5095, 0.7045], ["Mg", 0.8686, 0.4744, 0.2316], ["Mg", 0.0159, 0.8594, 0.5663], ["O", 0.3622, 0.2705, 0.9625], ["O", 0.9834, 0.5353, 0.1141], ["O", 0.3092, 0.3236, 0.6779], ["Mg", 0.7543, 0.2112, 0.7031], ["O", 0.7266, 0.1956, 0.2799], ["O", 0.9256, 0.2397, 0.7441]]}, "structure_after_r2scan": {"lattice_angstrom": [[11.443, -0.202, 0.01], [-0.202, 11.462, -0.073], [0.01, -0.073, 11.389]], "sites_fractional": [["O", 0.3631, 0.3305, 0.4329], ["O", 0.4113, 0.8056, 0.976], ["O", 0.1911, 0.863, 0.8443], ["Mg", 0.6303, 0.0532, 0.2679], ["Mg", 0.2151, 0.604, 0.4178], ["Mg", 0.724, 0.7709, 0.3523], ["Mg", 0.6139, 0.5911, 0.2119], ["Mg", 0.2957, 0.7144, 0.865], ["O", 0.631, 0.3225, 0.739], ["O", 0.0791, 0.4599, 0.5933], ["Mg", 0.1164, 0.5149, 0.2184], ["Mg", 0.2368, 0.1554, 0.6235], ["Mg", 0.3925, 0.9629, 0.3843], ["O", 0.36, 0.5772, 0.3247], ["O", 0.1229, 0.9999, 0.6116], ["O", 0.7225, 0.8569, 0.9388], ["O", 0.831, 0.4675, 0.9182], ["Mg", 0.0842, 0.0473, 0.4363], ["Mg", 0.9753, 0.21, 0.5867], ["La", 0.7386, 0.5201, 0.4924], ["O", 0.1509, 0.4315, 0.359], ["Mg", 0.9706, 0.9334, 0.0482], ["Mg", 0.3192, 0.4014, 0.2785], ["Mg", 0.3289, 0.171, 0.3704], ["O", 0.6005, 0.6692, 0.8331], ["Mg", 0.6173, 0.324, 0.2578], ["Mg", 0.5308, 0.2781, 0.8826], ["Mg", 0.2395, 0.8704, 0.0146], ["O", 0.5993, 0.2331, 0.0415], ["Mg", 0.168, 0.8493, 0.2955], ["O", 0.5952, 0.6505, 0.383], ["O", 0.5912, 0.9843, 0.1085], ["O", 0.8503, 0.996, 0.1484], ["Mg", 0.8771, 0.1766, 0.1838], ["O", 0.7479, 0.089, 0.8338], ["Mg", 0.4501, 0.4913, 0.457], ["O", 0.6616, 0.121, 0.5915], ["O", 0.4581, 0.3399, 0.2018], ["Mg", 0.2431, 0.2962, 0.8313], ["Mg", 0.5575, 0.8297, 0.8882], ["O", 0.7829, 0.5815, 0.6886], ["O", 0.9085, 0.5487, 0.3714], ["O", 0.509, 0.1062, 0.8482], ["Mg", 0.06, 0.7096, 0.1103], ["Mg", 0.9642, 0.3993, 0.0025], ["Mg", 0.4445, 0.4234, 0.059], ["Mg", 0.8979, 0.1618, 0.8971], ["O", 0.7232, 0.8879, 0.6655], ["Mg", 0.223, 0.3794, 0.5284], ["O", 0.973, 0.0142, 0.8999], ["O", 0.4647, 0.0917, 0.2908], ["O", 0.2332, 0.2298, 0.2184], ["O", 0.1151, 0.8959, 0.1331], ["O", 0.338, 0.7049, 0.7001], ["Mg", 0.9938, 0.4263, 0.4448], ["O", 0.226, 0.1243, 0.7965], ["O", 0.2995, 0.5356, 0.5496], ["Mg", 0.1806, 0.0586, 0.1892], ["Mg", 0.4436, 0.18, 0.1338], ["O", 0.8261, 0.7332, 0.4833], ["Mg", 0.1008, 0.0015, 0.7907], ["Mg", 0.8155, 0.2342, 0.4144], ["Mg", 0.3301, 0.6487, 0.1536], ["O", 0.8622, 0.3449, 0.5416], ["O", 0.3702, 0.0904, 0.5358], ["Mg", 0.2224, 0.3093, 0.0674], ["O", 0.1272, 0.2191, 0.4964], ["La", 0.9441, 0.4556, 0.7363], ["O", 0.953, 0.8292, 0.7246], ["O", 0.4841, 0.5931, 0.1057], ["O", 0.3209, 0.0309, 0.0651], ["O", 0.1226, 0.6786, 0.2763], ["O", 0.0136, 0.8817, 0.3929], ["O", 0.8712, 0.2606, 0.036], ["Mg", 0.8281, 0.9327, 0.817], ["O", 0.3415, 0.5379, 0.872], ["O", 0.9338, 0.3201, 0.3016], ["O", 0.3614, 0.8195, 0.243], ["Mg", 0.3514, 0.0982, 0.9085], ["Mg", 0.0914, 0.2585, 0.3174], ["Mg", 0.6398, 0.4944, 0.7714], ["O", 0.7259, 0.728, 0.1777], ["La", 0.5098, 0.2579, 0.5721], ["O", 0.232, 0.0079, 0.3487], ["O", 0.4949, 0.8912, 0.7407], ["O", 0.4297, 0.8321, 0.4873], ["O", 0.8962, 0.0911, 0.4817], ["Mg", 0.8214, 0.7484, 0.6511], ["Mg", 0.7244, 0.8868, 0.1097], ["La", 0.779, 0.655, 0.982], ["O", 0.1192, 0.3631, 0.9361], ["Mg", 0.4441, 0.7246, 0.3551], ["La", 0.5466, 0.7313, 0.6299], ["Mg", 0.7146, 0.3649, 0.0196], ["Mg", 0.6375, 0.0851, 0.9721], ["O", 0.1186, 0.7144, 0.5245], ["O", 0.5312, 0.5184, 0.6238], ["O", 0.0995, 0.6012, 0.8078], ["Mg", 0.0465, 0.7573, 0.8465], ["Mg", 0.4891, 0.5993, 0.9381], ["Mg", 0.8961, 0.9838, 0.3174], ["O", 0.2533, 0.47, 0.1219], ["Mg", 0.174, 0.6113, 0.6469], ["O", 0.9514, 0.7645, 0.9917], ["O", 0.5716, 0.446, 0.9338], ["Mg", 0.6083, 0.0222, 0.7285], ["Mg", 0.4383, 0.9124, 0.1179], ["O", 0.7114, 0.4556, 0.1755], ["La", 0.3145, 0.8996, 0.6497], ["Mg", 0.9829, 0.7031, 0.4012], ["O", 0.7197, 0.9392, 0.3611], ["O", 0.2074, 0.6894, 0.0256], ["Mg", 0.1878, 0.5288, 0.9524], ["Mg", 0.7523, 0.9926, 0.5256], ["O", 0.6052, 0.3811, 0.4247], ["O", 0.0253, 0.1048, 0.2674], ["Mg", 0.3737, 0.5053, 0.7017], ["Mg", 0.8719, 0.4625, 0.2295], ["Mg", 0.033, 0.8554, 0.5704], ["O", 0.3584, 0.2728, 0.9669], ["O", 0.9873, 0.5295, 0.1134], ["O", 0.3127, 0.3259, 0.6789], ["Mg", 0.7546, 0.2161, 0.7087], ["O", 0.7256, 0.1933, 0.2781], ["O", 0.9262, 0.2427, 0.7473]]}, "run_times": ["r²SCAN and HSE06 on the channel's crystal in our DFT code (8 atoms): 44 s on 16 vCPUs (Intel Xeon).", "melt, quench and vibrations of the glass with PET-MAD, 6 runs (125 atoms): 1,093 to 1,283 s each on 4 vCPUs (Intel Xeon).", "r²SCAN relaxation of the glass in our DFT code, 6 runs (125 atoms): 181 to 916 s each on 16 vCPUs (AMD EPYC, Intel Xeon).", "levels of the glass in our DFT code, once with HSE06 and twice with dielectric-dependent PBE0, 6 runs (125 atoms): 374 to 967 s each on 16 vCPUs (AMD EPYC, Intel Xeon).", "melt and quench of the insulator on the channel with PET-MAD, 10 runs (258 atoms): 1,084 to 1,801 s each on 16 vCPUs (AMD EPYC).", "r²SCAN relaxation of the stack in our DFT code, 10 runs (258 atoms): 306 to 829 s each on 16 vCPUs (Intel Xeon)."]}